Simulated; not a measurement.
{"formula": "C6H12CoN8O8", "space_group": "P-1", "property": "relaxed structure and formation energy", "method": {"name": "r²SCAN+rVV10", "program": "dft", "known_error": "On molecular and organic crystals with hydrogen in our tests, none with a Hubbard U, it put 14 formation energies 0.1 eV per atom below their measured enthalpies, and made volumes 5% too small, on average. Its competing phases and elements may have used any of our builds. Put on one zero, their energies agreed within 0.13 meV per atom in nine of ten, but about one magnetic run in fifty ended in another state."}, "notes": ["The hull is built from a list of measured and predicted phases of these elements, in the same method. Most of those were relaxed by a learned potential and then loosely by DFT, which in a few left the potential's cell as it was.", "In our tests the cohesive energies of 22 transition metals missed by 0.4 eV per atom on average, and a compound carries its elements' errors in proportion.", "The formation energy leaves out zero-point energy, which matters with so much hydrogen.", "An organic compound can lie far above the hull and still keep, since its bonds change only over high barriers.", "The groups are judged by their atoms' distances, and leave out bonds to metals.", "A label such as C1 counts that element's sites, in the structure's order.", "The formation energy is relative to ferromagnetic fcc Co (lower in r²SCAN+rVV10 than its usual form), graphite, O₂ molecules, N₂ molecules and H₂ molecules.", "Our list of phases has no other structure of this formula, so none was compared.", "Its gap is called direct or indirect in the zone of the magnetic cell, which is twice as large as the crystal's primitive cell and folds its bands.", "Without a U, the gap in r²SCAN+rVV10 of a compound with moments on an open d shell can be several times too narrow.", "r²SCAN+rVV10 can choose the wrong magnetic order, or give one to a crystal that really has none."], "values": {"formation_energy_eV_per_atom": -0.347, "energy_above_hull_meV_per_atom": 386, "cohesive_energy_eV_per_atom": 4.36, "band_gap_eV": 1.6, "gap_is_direct": true, "least_direct_gap_eV": 1.6, "density_g_per_cm3": 1.84, "volume_Å3_per_atom": 9.89, "magnetic_order": "antiferromagnetic", "kind_of_order_is_decided_in_this_method": false, "net_moment_μB_per_formula_unit": 0.0, "covalent_groups_of_non_metals_per_formula_unit": {"C4H4N2": 1, "CN3O2": 2, "H2O": 4}, "dimensions_of_bonding": 1, "is_polar": false, "nearest_neighbours_Å": {"O–H": 0.97, "C–H": 1.08, "C–N": 1.16, "O–N": 1.23, "Co–O": 2.03}, "neighbours": {"Co": "2 O at 2.03 Å and 4 N (2 at 2.07 and 2 at 2.12 Å) [CoO₂N₄ octahedron]", "C1 and C2": "1 H at 1.08 Å, 1 N at 1.33 Å and 1 C at 1.38 Å (N–C–C 121°)", "C3": "2 N at 1.16 and 1.31 Å (173° apart)", "O1 and O3": "1 N at 1.23 to 1.25 Å", "O2": "2 H at 0.97 and 1.00 Å (109° apart) and 1 Co at 2.03 Å", "O4": "2 H at 0.97 and 0.98 Å (106° apart)", "N1": "2 C at 1.33 Å (117° apart) and 1 Co at 2.12 Å", "N2": "1 C at 1.16 Å and 1 Co at 2.07 Å (C–N–Co 162°)", "N3": "1 C at 1.31 Å and 1 N at 1.35 Å (C–N–N 113°)", "N4": "2 O at 1.23 and 1.25 Å and 1 N at 1.35 Å", "H1 and H2": "1 C at 1.08 Å", "H3": "1 O at 0.97 Å, facing 1 N at 1.98 Å (O–H···N 171°)", "H4": "1 O at 1.00 Å, facing 1 O at 1.62 Å (O–H···O 174°)", "H5 and H6": "1 O at 0.97 to 0.98 Å, facing 1 O at 1.83 to 1.93 Å (O–H···O 170 to 174°)"}, "lowest_mixture_of_other_formulas": [{"formula": "NH4CH2O2N", "space_group": "Ibam", "share_of_atoms": 0.432, "formation_energy_eV_per_atom": -0.731, "structure_is_from": "the Materials Project"}, {"formula": "NH4HCO3", "space_group": "Pccn", "share_of_atoms": 0.214, "formation_energy_eV_per_atom": -0.965, "structure_is_from": "the Materials Project"}, {"formula": "CoCO3", "space_group": "R-3c", "share_of_atoms": 0.143, "formation_energy_eV_per_atom": -1.426, "structure_is_from": "the Materials Project"}, {"formula": "N2", "space_group": "P4_2/mnm", "share_of_atoms": 0.129, "formation_energy_eV_per_atom": -0.047, "structure_is_from": "the Materials Project"}, {"formula": "C", "share_of_atoms": 0.082}], "energy_above_that_mixture_meV_per_atom": 386}, "measured": ["Measured at 123 K: a = 6.730 Å, b = 7.091 Å, c = 8.622 Å, α = 109.18°, β = 90.65° and γ = 107.86° (Kutasi et al., CrystEngComm, 2009; COD 7201189). The relaxed volume is 5.6% smaller. In the measured cell, the relaxed fractional coordinates put every atom but H within 0.21 Å of its measured place, and every H within 0.37 Å. A measured place of H is often rough, above all where it was found with X-rays, which hardly see H and put it too near the atom that it is bonded to.", "Measured: volume 10.49 Å³/atom (123 K, diffraction)."], "structure": {"cell": {"a": 6.598, "b": 7.004, "c": 8.261, "alpha": 108.37, "beta": 89.71, "gamma": 106.28}, "sites": [["Co", "1a", 0, 0, 0], ["C", "2i", 0.128, 0.6764, 0.11], ["C", "2i", 0.1291, 0.4805, 0.1137], ["C", "2i", 0.13, 0.1963, 0.403], ["O", "2i", 0.3028, 0.5833, 0.5344], ["O", "2i", 0.3206, 0.0825, 0.997], ["O", "2i", 0.3865, 0.5402, 0.7735], ["O", "2i", 0.4424, 0.0219, 0.6878], ["N", "2i", 0.0008, 0.3041, 0.0039], ["N", "2i", 0.0475, 0.1176, 0.2641], ["N", "2i", 0.2146, 0.2602, 0.561], ["N", "2i", 0.3045, 0.4704, 0.6246], ["H", "2i", 0.234, 0.8184, 0.1985], ["H", "2i", 0.2339, 0.4662, 0.2067], ["H", "2i", 0.3585, 0.0873, 0.6378], ["H", "2i", 0.3775, 0.0628, 0.8826], ["H", "2i", 0.3882, 0.8707, 0.6288], ["H", "2i", 0.4216, 0.1989, 0.082]], "relaxed_in": "r²SCAN+rVV10", "before_relaxation": {"source": "a measured one from the Crystallography Open Database", "space_group": "P-1", "cell": {"a": 6.73, "b": 7.091, "c": 8.622, "alpha": 109.18, "beta": 90.65, "gamma": 107.86}, "sites": [["Co", "1a", 0, 0, 0], ["C", "2i", 0.1282, 0.6801, 0.1085], ["C", "2i", 0.1329, 0.4869, 0.1088], ["C", "2i", 0.1347, 0.206, 0.3982], ["O", "2i", 0.3076, 0.5927, 0.5343], ["O", "2i", 0.3179, 0.084, 0.9887], ["O", "2i", 0.3707, 0.556, 0.7695], ["O", "2i", 0.4291, 0.0447, 0.6875], ["N", "2i", 0.0038, 0.3047, 0], ["N", "2i", 0.068, 0.1277, 0.2602], ["N", "2i", 0.2029, 0.27, 0.5582], ["N", "2i", 0.2968, 0.4826, 0.6219], ["H", "2i", 0.2214, 0.8058, 0.1879], ["H", "2i", 0.2296, 0.4829, 0.1878], ["H", "2i", 0.357, 0.096, 0.644], ["H", "2i", 0.36, 0.072, 0.899], ["H", "2i", 0.393, 0.926, 0.635], ["H", "2i", 0.403, 0.171, 0.059]]}}, "notes_on_the_results": {"notes": ["DFT reaches this structure both by itself and after a learned potential has taken the relaxation's first steps. No distortion of lower symmetry was looked for, except any that an order of spins or orbitals brings, so the crystal may be unstable against one.", "Its volume ends 6% smaller than in the measured structure from which it began. The calculation leaves out thermal and zero-point expansion.", "The strongest bonds, judged by their lengths, form chains and separate H₂O groups, and the shortest contact between those is O–H at 1.62 Å. Between atoms other than H it is O–O at 2.62 Å.", "The relaxed crystal is itself among the listed phases, and the Materials Project or the COD lists a sample in its space group.", "With one of its ions in another spin state, the crystal lies about as low, and the real one may be in that state. With one of its ions in another spin state, the crystal lies lower than in the state to which the values belong."]}, "run_times": {"relaxation_and_ground_state": ["The learned potential PET-OMat, first guess at the structure, which DFT may not use (35 atoms): 21 s on 4 vCPUs (Intel Xeon).", "r²SCAN+rVV10 single point, 17 runs: from 5 s (35 atoms, 18 k-points, light settings) to 20 s (35 atoms, 36 k-points, spin-polarised) on 16 vCPUs (AMD EPYC), summing to 3.3 min.", "r²SCAN+rVV10 relaxation, 7 runs (spin-polarised): from 15 s (35 atoms, 36 k-points, 2 steps) to 80 s (70 atoms, 72 k-points, 2 steps) on 16 vCPUs (AMD EPYC), summing to 5.4 min.", "r²SCAN+rVV10 single point with band energies, 2 runs (70 atoms, 72 k-points, spin-polarised): 92 s (bands at 45 k-points) and 2.6 min (bands at 98 k-points) on 16 vCPUs (AMD EPYC).", "r²SCAN+rVV10 single point, 2 runs (35 atoms, 144 k-points, spin-polarised): 42 to 48 s each on 16 vCPUs (AMD EPYC).", "r²SCAN+rVV10 relaxation, 3 runs (35 atoms, spin-polarised): from 19 s (36 k-points, 2 steps) to 62 s (36 k-points, 17 steps) on 16 vCPUs, summing to 2.1 min.", "Together these used 4.4 vCPU-hours."]}}